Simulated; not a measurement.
{"formula": "CsNaNpF6", "space_group": "P-31c", "property": "magnetic ground state among collinear orders", "method": {"name": "r²SCAN+U (U = 1 eV on Np)", "program": "dft", "known_error": "Our tests don't give its error for the magnetic order of a compound of Np or Pu, and it can choose the wrong order, or give one to a crystal that really has none."}, "notes": ["The moments are spins alone, and a site's is that within a sphere whose radius is about 0.4 of its atom's shortest bond.", "The values with spin–orbit coupling rest on a further run, with no atom moved and the spins started along c. All the others leave it out. A small change in an actinide's spin doesn't show that the coupling matters little.", "The moments on neptunium are the spins alone, without the orbital moment, which opposes the spin and is usually as large or larger. The real moments on neptunium, and their order, may be quite different, or they may vanish.", "This is the lowest state found from seven collinear starts.", "With spin–orbit coupling a gap in r²SCAN+U is usually too narrow, so it needn't be nearer the real one than the gap without."], "caution": "Some of these results are doubtful; see the notes after them.", "structure": {"cell": {"a": 6.064, "c": 12.644}, "sites": [["Cs", "2b", 0, 0, 0], ["Na", "2c", "1/3", "2/3", 0.25], ["Np", "2d", "2/3", "1/3", 0.25], ["F", "12i", 0.0169, 0.3877, 0.6555]], "relaxed_in": "r²SCAN+U (U = 1 eV on Np)", "starting_structure": "a calculated one from the Alexandria database"}, "values": {"magnetic_order": "ferromagnetic", "kind_of_order_is_decided_in_this_method": false, "net_moment_μB_per_formula_unit": 3.0, "magnetisation_T": 0.17, "site_moments_μB": {"Np": 2.58}, "with_spin_orbit": {"sizes_of_spin_moments_μB": {"Np": 2.45}, "net_spin_moment_μB_per_formula_unit": 2.87}, "without_it_on_the_same_k_points": {"sizes_of_spin_moments_μB": {"Np": 2.58}, "net_spin_moment_μB_per_formula_unit": 3.0}}, "ground_state": {"method": "r²SCAN+U", "program": "dft", "energy_above_hull_meV_per_atom": 47}, "notes_on_the_results": {"notes": ["The lowest orders that were compared lie within 1 meV per magnetic atom of each other, so in this method the crystal would order only below about 10 K, if at all, unless other pairs of spins couple more strongly.", "The magnetic order is undecided, since the lowest states are too close to rank with confidence. One of them has opposed spins and no net moment, and the values are for another.", "The electrons with a U may settle in several states, and this is the lowest that a search found in this cell. A run that starts from free atoms' orbitals, with high parallel spins, ends instead in a metal. That lies 108 meV per atom above the lowest state that a search of the orbitals finds, with both on a starting guess that a learned potential had relaxed and DFT hadn't."]}}